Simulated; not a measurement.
{"formula": "YPtGe2", "space_group": "Immm", "property": "Seebeck coefficient against doping and temperature", "of": {"carriers": "holes"}, "method": {"name": "Boltzmann equation at a constant relaxation time, on HSE06's bands with spin–orbit coupling, as our own script fitted them to its levels and r²SCAN's", "program": "The DFT code and BoltzTraP2 26.3.1", "known_error": "In our tests on five undoped semimetals at 300 K, it had the wrong sign in two, and missed the measured coefficients by 8 to 79 μV/K, while it gave another, Fe₂VAl, a false gap of about 1 eV. In later tests with the DFT code on ScAs and WSi₂, whose bands overlap by over 1 eV, it had the right signs, and missed their small coefficients by up to 7 μV/K. Our only test on a doped crystal whose bands overlap by over 0.1 eV in r²SCAN was Cu₃SbSe₄, which is really a semiconductor, and there it missed measured coefficients by up to 370 μV/K. Our checks add no k-points between the lines that a note describes, so a value can occasionally be off by several times what they show, above all where many bands cross near an edge, as in a supercell."}, "notes": ["Each mass is that of one parabolic band with as many holes and the same conductivity or Seebeck coefficient. Those are of the holes alone, and count the undoped crystal's own among them.", "The values without an axis are for grains of all orientations side by side.", "While one sign of carrier conducts, the coefficient depends on how the relaxation time changes with energy, and not on its length. The second set of values has scattering in proportion to the density of states, which in doped crystals missed measurements by more, nearly always falling short, and sometimes had the wrong sign. Among undoped semimetals it had the measured sign in CoSi, NbP, NbAs, TaAs and ScAs, but on r²SCAN's bands not in Fe₂VAl.", "Doping only moves the Fermi level in the static crystal's bands, which is crude at 10²¹ per cm³. Phonon drag and polarons are left out, and whether the crystal can be so doped or so heated isn't calculated."], "caution": "Some of these results are doubtful; see the notes after them.", "structure": {"cell": {"a": 4.323, "b": 8.699, "c": 16.436}, "sites": [["Y", "4g", 0, 0.2381, 0], ["Y", "4i", 0, 0, 0.2008], ["Pt", "8l", 0, 0.2474, 0.3518], ["Ge", "4i", 0, 0, 0.4275], ["Ge", "4j", 0.5, 0, 0.0739], ["Ge", "8l", 0, 0.3496, 0.2014]], "relaxed_in": "r²SCAN", "starting_structure": "a calculated one from the Materials Project"}, "values": {"net_doping_per_cm3": [1e+18, 1e+19, 1e+20, 1e+21], "seebeck_coefficient_microvolt_per_K": {"300 K": [3, 3, 3, 5], "600 K": [7, 7, 7, 9], "900 K": [11, 11, 11, 13]}, "seebeck_coefficient_with_scattering_by_density_of_states_microvolt_per_K": {"300 K": [-2, -2, -1, 6], "600 K": [7, 7, 7, 11], "900 K": [16, 16, 16, 15]}, "seebeck_coefficient_by_axis_microvolt_per_K": {"a": {"300 K": [7, 7, 7, 9], "600 K": [14, 14, 14, 16], "900 K": [18, 18, 19, 20]}, "b": {"300 K": [7, 7, 6, 2], "600 K": [11, 11, 11, 8], "900 K": [12, 12, 12, 11]}, "c": {"300 K": [-5, -6, -6, -2], "600 K": [-5, -5, -5, -1], "900 K": [-1, -1, -1, 1]}}, "conductivity_over_relaxation_time_1e18_per_ohm_m_s": {"300 K": [240, 240, 240, 240], "600 K": [240, 240, 240, 250], "900 K": [240, 240, 240, 250]}, "conductivity_over_relaxation_time_by_axis_1e18_per_ohm_m_s": {"a": {"300 K": [360, 360, 370, 400], "600 K": [370, 370, 370, 400], "900 K": [380, 380, 380, 410]}, "b": {"300 K": [110, 110, 110, 120], "600 K": [110, 110, 110, 120], "900 K": [110, 110, 110, 120]}, "c": {"300 K": [230, 230, 230, 220], "600 K": [230, 230, 230, 230], "900 K": [230, 230, 230, 230]}}, "undoped_seebeck_coefficient_microvolt_per_K": {"300 K": 3, "600 K": 7, "900 K": 11}, "undoped_seebeck_coefficient_with_scattering_by_density_of_states_microvolt_per_K": {"300 K": -2, "600 K": 7, "900 K": 16}, "undoped_seebeck_coefficient_by_axis_microvolt_per_K": {"a": {"300 K": 7, "600 K": 14, "900 K": 18}, "b": {"300 K": 7, "600 K": 11, "900 K": 12}, "c": {"300 K": -5, "600 K": -5, "900 K": -1}}, "undoped_conductivity_over_relaxation_time_1e18_per_ohm_m_s": {"300 K": 240, "600 K": 240, "900 K": 240}, "undoped_conductivity_over_relaxation_time_by_axis_1e18_per_ohm_m_s": {"a": {"300 K": 360, "600 K": 370, "900 K": 380}, "b": {"300 K": 110, "600 K": 110, "900 K": 110}, "c": {"300 K": 230, "600 K": 230, "900 K": 230}}, "undoped_carriers_of_each_sign_per_cm3": {"300 K": 3.1e+21, "600 K": 3.2e+21, "900 K": 3.3e+21}, "fermi_level_below_the_valence_band_top_eV": {"300 K": [0.72, 0.72, 0.73, 0.81], "600 K": [0.72, 0.72, 0.73, 0.81], "900 K": [0.72, 0.72, 0.73, 0.81]}, "conductivity_mass_in_electron_masses": {"300 K": [0.63, 0.63, 0.63, 0.72], "600 K": [0.64, 0.64, 0.64, 0.71], "900 K": [0.65, 0.65, 0.65, 0.71]}, "seebeck_mass_in_electron_masses": {"300 K": [0.58, 0.58, 0.56, 0.69], "600 K": [0.65, 0.65, 0.65, 0.76], "900 K": [0.69, 0.69, 0.69, 0.75]}, "highest_power_factor_over_relaxation_time_1e10_W_per_m_K2_s": {"300 K": null, "600 K": null, "900 K": 4.1}, "doping_at_that_power_factor_per_cm3": {"300 K": null, "600 K": null, "900 K": 1e+21}, "seebeck_coefficient_at_that_power_factor_microvolt_per_K": {"300 K": null, "600 K": null, "900 K": 13}, "overlap_of_these_bands_eV": 1.86}, "ground_state": {"method": "r²SCAN", "program": "dft", "energy_above_hull_meV_per_atom": 0, "magnetic_order": "none"}, "notes_on_the_results": {"notes": ["The bands are r²SCAN's, corrected by a fit to HSE06's own levels at 48 k-points. Near the edges the fit misses a point that is left out of it by about 13 meV, on average.", "The bands have an overlap of 1.86 eV, against an overlap of 1.61 eV in r²SCAN with spin–orbit coupling. A narrow gap or an overlap can change much with the method, and these results with it. HSE06 was made self-consistent on a thin k-mesh, which can widen a narrow gap by about 0.05 eV.", "Within 0.3 eV of their top, the valence bands have maxima at a point near k = (0.15, 0, 0.99) (2 valleys), at a point near k = (0, 0, 0.24) (2 valleys, 0.04 eV lower), at a point near k = (0.05, 0, 0.86) (4 valleys, 0.08 eV lower), at a point near k = (0.11, 0.25, 1) (4 valleys, 0.09 eV lower) and further off at other points. Here k is in the reciprocal axes of the conventional cell. Valleys with a barrier of under 15 meV between them count as one. Where two bands cross, the interpolation can make the crossing look like a valley.", "The sums count the calculated bands' states within 1.2 eV of the band edges, with BoltzTraP2's limit on the Fermi function's argument (fd._FD_XMAX) set to 60. For the second set, our script finds the mean squared velocity at each energy in bins of 0.005 meV, on up to eight randomly shifted k-meshes.", "BoltzTraP2 interpolated the bands from 2,369 k-points that symmetry leaves distinct, and misses further points in and around the overlap by about 3 meV. The crystal's lattice planes lie up to 8.2 Å apart, so each k-point near a band edge was put on a line of 12 across the zone, at right angles to those planes. As a check, the sums were repeated with lines of half as many, and with a Fourier series that is smoother from one line to the next, and on a coarser mesh of the interpolated bands, each time with other random shifts. That changes the given tables of Seebeck coefficients and conductivities by 4% or less, with a coefficient's size taken as at least 86 μV/K and at most 500. Any that it changes by over 5%, or doesn't give, is null, as is an axis's coefficient wherever its conductivity is. So is any mass or power factor that rests on one, or itself changes by over 10%, or whose best doping isn't settled.", "If the real crystal has a gap, even HSE06 may leave it too narrow or closed, since the structure was relaxed without one, which can move the bonds that set it.", "The undoped crystal's own electrons and holes change the coefficient by 10 μV/K or more up to 10²¹ per cm³ at 300 K, up to 10²¹ at 600 K and up to 10²¹ at 900 K, and the second set's often at heavier doping and lower temperature too. Those values hang on the overlap, and on giving electrons and holes the same relaxation time.", "The undoped values hang on the overlap, and the coefficient above all on the assumption that electrons and holes have the same relaxation time. At 300 K the two sets disagree even in its sign, so the bands alone don't settle it.", "The highest power factor is sought among the dopings of 10¹⁷ to 10²¹ per cm³ that give the coefficient the carriers' own sign, and leave the Fermi level within 0.5 eV of the overlap. At 900 K it is still rising at one of those limits. At 900 K its coefficient is under 100 μV/K in size, so the carriers' own conduction of heat would leave a poor thermoelectric."]}, "run_times": {"this_property": ["r²SCAN+SOC single point with band energies, 17 runs (16 atoms, 192 k-points): from 33 s (bands at 4 k-points) to 94 s (bands at 64 k-points) on 16 vCPUs, summing to 19 min.", "Gaussian-process model of a hybrid's correction to the bands, 4 runs: 2 s each on 4 vCPUs (AMD EPYC), summing to 8 s.", "HSE06+SOC single point with band energies, 7 runs (16 atoms, 15 k-points, bands at 6 k-points, light settings): 76 s to 1.8 min each on 32 vCPUs (AMD EPYC), summing to 9.9 min.", "r²SCAN+SOC single point with band energies, 25 runs (16 atoms, 192 k-points): from 90 s to 5.1 min (both of those: bands at 67 k-points) on 16 vCPUs (Intel Xeon), summing to 68 min.", "BoltzTraP2, band interpolation and Boltzmann transport, 4 runs (16 atoms): from 32 s to 83 s (both of those: 20 bands, 2,369 irreducible k-points) on 4 vCPUs (Intel Xeon), summing to 3.6 min.", "BoltzTraP2, band interpolation and search for valleys (16 atoms, 20 bands, 701 irreducible k-points): 9 s on 4 vCPUs (Intel Xeon).", "Together these used 29 vCPU-hours."]}}